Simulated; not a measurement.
{"material": "amorphous Zr₀.₈Ba₀.₂O₁.₁N₀.₄₇ on GaN", "family": "amorphous insulators on GaN and silicon carbide", "design": {"channel": "GaN", "host": "Zr", "guest": "Ba", "share": 0.2, "nitrogen": 0.3}, "what": "band alignment of amorphous Zr₀.₈Ba₀.₂O₁.₁N₀.₄₇ on GaN(0001)", "method": "The line-up is the mean of 10 stacks in r²SCAN, and the insulator's edges are the median of 6 vibrating cells in dielectric-dependent PBE0. All were quenched with the learned potential PET-MAD. The channel's edges are HSE06's, with spin–orbit coupling. The code is our DFT code, but for the channel's lattice and spin–orbit shift and the permittivity, which are VASP's. The interfaces are abrupt, with no interlayer. A stack has a gap if r²SCAN gives it over 0.3 eV at its one k-point. The others are averaged in, and the barriers are unsound if they are the majority. The optical permittivity is from r²SCAN in VASP.", "check_against_measurements": {"summary": "Barriers for holes were compared with 18 photoemission values from three groups, mostly of simple oxides on GaN. A change of insulator within one group's values was 0.63 eV off, against 1.03 eV for predicting no change, but among the metal oxides alone it was hardly better than predicting no change. Barriers for electrons failed the same check (1.6 eV off, no better than no change), and oxynitrides, the interface's own dipole and the other properties are unchecked.", "properties": {"barrier for holes": {"bar": "missed, with an error in a change of 0.63 eV, where 0.5 was allowed and predicting no change gives 1.03", "least_change_taken_as_resolved": "0.65 eV"}}, "failed": {"barrier for electrons": "an error in a change of 1.63 eV, against a bar of 0.50 and 1.60 for predicting no change"}}, "known_limit": "Against 12 measured cases on GaN and SiC, ten of this method's conduction edges were within about 0.8 eV, as often high as low. MgO's was about 3 eV too low, and that of an oxide of Al and Ti 1.5 eV too high. So a change in the barrier for electrons between insulators was no better than predicting none.", "caveats": ["By our own rule, a cell is partly crystallised if its cations' strongest Bragg peak is over half a perfect crystal's. Glassy ones have 0.15 to 0.4 of it, and some lie between.", "The hybrid's gaps of these glasses can miss those of real films by about 2 eV either way. Silica's is 9.9 eV against a measured 8.9 (Afanas'ev and Stesmans, 2000), and MgO's barriers on GaN are 2.3 eV for holes and 0.1 for electrons, against a measured 1.2 and 2.8 (Supardan and colleagues, 2019)."], "against_photoemission": "This very pair wasn't compared. In the check's ZrO₂ on GaN, the insulator's conduction edge over the channel's valence edge is 0.32 eV below one group's measured value, and the barrier for holes is 0.75 eV above one group's measured value. Nitrogen moves the valence edge, and this design may miss by another amount.", "percent_of_stacks_with_a_gap": 100.0, "channel_gap_ev": 3.154, "values": {"electron_barrier_ev": 1.096, "hole_barrier_ev": -0.146, "insulator_gap_ev": 4.104, "density_g_cm3": 5.101, "optical_permittivity": 4.762}, "standard_errors_of_sampling": {"electron_barrier_ev": 0.114, "hole_barrier_ev": 0.083, "insulator_gap_ev": 0.131, "density_g_cm3": 0.063, "optical_permittivity": 0.097}, "partly_crystallised_but_counted_with_the_rest": {"stacks": "0 of 10", "cells_of_the_glass": "0 of 6"}, "definitions": "The barrier for holes is the channel's valence edge less the insulator's, and that for electrons is the insulator's conduction edge less the channel's. By our own rule, the glass's valence edge passes over one filled level for every 20 anions, which in oxides usually puts it 0.2 to 0.7 eV under the highest, and with nitrogen can put it further. Its conduction edge passes over up to as many empty levels that are spread over fewer than ten atoms.", "run_times": ["r²SCAN and HSE06 on the channel's crystal in our DFT code (4 atoms): 11 s on 16 vCPUs (Intel Xeon).", "melt, quench and vibrations of the glass with PET-MAD, 6 runs (100 atoms): 878 to 2,036 s each on 4 vCPUs (AMD EPYC, Intel Xeon).", "r²SCAN relaxation of the glass in our DFT code, 6 runs (100 atoms): 251 to 513 s each on 16 vCPUs (AMD EPYC, Intel Xeon).", "levels of the glass in our DFT code, once with HSE06 and twice with dielectric-dependent PBE0, 6 runs (100 atoms): 338 to 525 s each on 16 vCPUs (AMD EPYC, Intel Xeon).", "melt and quench of the insulator on the channel with PET-MAD, 10 runs (281 atoms): 863 to 5,090 s each on 16 vCPUs (AMD EPYC, Intel Xeon).", "r²SCAN relaxation of the stack in our DFT code, 10 runs (371 atoms): 368 to 1,240 s each on 16 vCPUs (AMD EPYC, Intel Xeon)."]}